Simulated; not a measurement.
{"reaction": "GaEtCl2 → GaHCl2 + C2H4", "what": "β-Hydride elimination from Et in dichloro(ethyl)gallium, in the gas", "ligands": {"Et": "ethyl"}, "about": "Each species is calculated as one uncharged molecule in vacuum, in its lowest form found, whatever its form in a real solid, liquid or vapour. Molecules are chosen to fill series, and some have never been made.", "series": ["β-Hydride elimination from Et in MEtCl2, in the gas", "β-Hydride elimination from X in GaCl2X, in the gas", "β-Hydride elimination from Et in GaEtZ2, in the gas"], "method": {"program": "The DFT code, in Gaussian basis sets, with all electrons and scalar relativity (X2C).", "structures": "Shapes, conformers and spins were searched with the learned potential OrbMol-v2. The lowest few of each spin were then relaxed in PBE0-D3(BJ), which also gave the harmonic vibrations. That used x2c-TZVPPall on C and H, and the energies' basis on other atoms.", "energies": "Single points on those structures, each with a search for lower electronic states, in x2c-TZVPPall (quadruple zeta from K on) with added diffuse functions, and with no counterpoise correction. Open shells are unrestricted, and so is a singlet where that lowers it. Each species has the spin that is lowest in ωB97M-V, which is the main method. ωB97M(2) is a double hybrid.", "CCSD(T)": "On restricted Hartree–Fock orbitals, in x2c-TZVPPall, plus MP2's change on going to x2c-QZVPPall with added diffuse functions. Hf to Hg instead have cc-pwCVTZ-PP and cc-pwCVQZ-PP, with core potentials. The valence is correlated, with any shells just under it, and the rest is frozen. It isn't extrapolated to a complete basis.", "thermal_terms": "An ideal gas at 1 bar, of rigid rotors with PBE0-D3(BJ)'s unscaled harmonic vibrations. The entropy of modes under about 100 cm⁻¹ is damped by Grimme's formula. Only one conformer counts, so entropies and free energies of floppy molecules are rough. All the methods share these terms, and the spin–orbit shift.", "charges_and_bond_orders": "Intrinsic charges and spin populations come from the DFT code's own form of intrinsic atomic orbitals, and bond orders are Wiberg–Mayer indices in similar orbitals.", "spin_orbit_coupling": "Only degenerate radicals' first-order lowering is counted, from their PBE0 orbitals, or for a free atom from the DFT code's built-in PBE atom."}, "check_against_measurements": "This kind of step is unchecked, as the check had no such case. On 16 measured enthalpies of reductive elimination (of H2, CH4, SiH4 or a halogen, mostly from groups 13 and 14), ωB97M-V is off by a mean of 11 kJ/mol (3.7%), and passes the marks that were set beforehand.", "check_of_the_search": "Of 139 random reactions that were searched again, with 2.5 times the effort and other random starts, 0 of 263 species and 2 of 32 saddles came out over 4 kJ/mol lower. The largest fall in a barrier was 41 kJ/mol (13%). The reaction enthalpies moved by a mean of 0.1 kJ/mol (0.04%). That leaves out 1 whose repeat hadn't ended.", "products_less_reactants": {"enthalpy_at_298_K_kJ_per_mol": {"ωB97M-V": 124.8, "PBE0-D3(BJ)": 139.9, "r²SCAN-D4": 131.8, "ωB97M(2)": 127.6, "CCSD(T)": 124.3}, "agreement": "The 5 values agree on its sign. They span 16 kJ/mol, or 12% of ωB97M-V's.", "its_parts_kJ_per_mol": {"ωB97M-V electronic energy": 141.9, "spin–orbit shift": 0.0, "PBE0-D3(BJ) zero-point energy": -18.6, "heating to 298 K": 1.5}, "PBE0-D3(BJ)_entropy_at_298_K_J_per_mol_K": 142, "ωB97M-V_Gibbs_energy_at_1_bar_kJ_per_mol": {"298 K": 82, "500 K": 52, "700 K": 21}, "D3(BJ)_dispersion's_part_of_PBE0's_value_kJ_per_mol": 8.3}, "barrier": {"path": "One step, in the reactant's spin, in which a hydrogen moves from the ligand's β carbon to the centre, through a four-membered ring. No other mechanism was searched, and one may be faster.", "search": "It's the lowest found in 16 tries with the learned potential OrbMol-v2, refined in PBE0-D3(BJ). It was followed downhill to both sides in PBE0-D3(BJ) too.", "check_against_measurements": "A check on 9 measured activation energies (of β-hydride elimination from alkyls of B, Al and Ga, and of the decay of SiH4, Si2H6 and GeH4) missed its marks, as only 5 gave a saddle in PBE0. With ωB97M-V added for such saddles, 9 of the same cases give one, and ωB97M-V is off by a mean of 10 kJ/mol (6.3%), and most on Si2H6, whose saddle lies under its products. Its changes between like molecules are 83% off, and too few are clear for a verdict.", "from_the_separate_reactants_to_the_saddle_without_tunnelling": {"enthalpy_at_298_K_kJ_per_mol": {"ωB97M-V": 197.7, "PBE0-D3(BJ)": 194.1, "r²SCAN-D4": 185.0, "ωB97M(2)": 199.3, "CCSD(T)": 197.2}, "agreement": "The 5 values agree on its sign. They span 14 kJ/mol, or 7% of ωB97M-V's.", "its_parts_kJ_per_mol": {"ωB97M-V electronic energy": 212.4, "spin–orbit shift": 0.0, "PBE0-D3(BJ) zero-point energy": -12.5, "heating to 298 K": -2.2}, "PBE0-D3(BJ)_entropy_at_298_K_J_per_mol_K": -19, "ωB97M-V_Gibbs_energy_at_1_bar_kJ_per_mol": {"298 K": 203, "500 K": 206, "700 K": 208}, "D3(BJ)_dispersion's_part_of_PBE0's_value_kJ_per_mol": -1.8}, "saddle_in_PBE0-D3(BJ)": {"imaginary_wavenumber_cm⁻¹": 805, "breaking": [{"bond": "C–H", "length_Å": 1.695, "order": 0.31}, {"bond": "Ga–C", "length_Å": 2.086, "order": 0.51}], "forming": [{"bond": "Ga–H", "length_Å": 1.66, "order": 0.51}], "moving_hydrogen's_intrinsic_charge_e": -0.09, "centre's_intrinsic_charge_e": 0.73, "atoms_Å": "Ga 0.000 0.000 0.000; C 0.095 -1.856 -1.219; C -1.136 -1.660 -0.552; H 0.187 -1.639 -2.277; H 1.223 -0.623 -0.934; H 0.824 -2.556 -0.830; H -1.338 -2.238 0.339; H -1.983 -1.309 -1.126; Cl -0.739 1.781 -0.914; Cl 0.570 -0.101 2.054"}}, "rates": {"method": "Transition-state theory for this one path, with no tunnelling or recrossing. It's capped where the step or its reverse would outrun the collisions of hard spheres 5 Å across. It's the forward rate alone, in the high-pressure limit, so a small molecule at a reactor's pressure can be far slower, and a surface far faster. The rates aren't checked against measurements, and an error of 10 kJ/mol changes one 8-fold at 300 °C. The methods share their entropies, whose error can be tenfold too, and isn't in the spread.", "200 °C": {"log10_of_the_rate_per_s": {"ωB97M-V": -9.7, "PBE0-D3(BJ)": -9.3, "r²SCAN-D4": -8.3, "ωB97M(2)": -9.9, "CCSD(T)": -9.7}, "spread_across_methods_in_powers_of_ten": 1.6, "in_ωB97M-V": {"set_by": "the saddle", "ΔH_kJ_per_mol": 197, "log10_of_the_prefactor_of_exp(−ΔH/RT)_per_s": 12.1}}, "300 °C": {"log10_of_the_rate_per_s": {"ωB97M-V": -5.8, "PBE0-D3(BJ)": -5.5, "r²SCAN-D4": -4.6, "ωB97M(2)": -5.9, "CCSD(T)": -5.7}, "spread_across_methods_in_powers_of_ten": 1.3, "in_ωB97M-V": {"set_by": "the saddle", "ΔH_kJ_per_mol": 197, "log10_of_the_prefactor_of_exp(−ΔH/RT)_per_s": 12.2}}, "400 °C": {"log10_of_the_rate_per_s": {"ωB97M-V": -3.0, "PBE0-D3(BJ)": -2.7, "r²SCAN-D4": -2.0, "ωB97M(2)": -3.1, "CCSD(T)": -3.0}, "spread_across_methods_in_powers_of_ten": 1.1, "in_ωB97M-V": {"set_by": "the saddle", "ΔH_kJ_per_mol": 197, "log10_of_the_prefactor_of_exp(−ΔH/RT)_per_s": 12.3}}}, "species": [{"species": "GaEtCl2", "name": "dichloro(ethyl)gallium", "formula": "C2H5Cl2Ga", "spin": "singlet", "starts_relaxed": {"by the learned potential": 24, "by DFT, until clearly higher": 2}, "in_PBE0-D3(BJ)": {"bonds_to_the_centre": [{"ligand": "Et", "count": 1, "distances_Å": {"Ga–C": 1.943}, "bond_order": 0.88, "relaxed_force_constant_N_per_m": 237, "ligand's_intrinsic_charge_e": -0.2}, {"ligand": "Cl", "count": 2, "distances_Å": {"Ga–Cl": 2.134}, "bond_order": 0.97, "relaxed_force_constant_N_per_m": 234, "ligand's_intrinsic_charge_e": -0.32}], "angles_degrees": {"C–Ga–Cl": [122, 124], "Cl–Ga–Cl": [114]}, "centre's_charge_e": {"intrinsic": 0.85, "Bader": 1.46}, "dipole_moment_D": 3.14, "highest_filled_level_eV": -8.45, "orbital_gap_eV": 7.27, "zero_point_energy_kJ_per_mol": 177.4, "entropy_at_298_K_J_per_mol_K": 377, "strongest_harmonic_infrared_bands_[cm⁻¹,km/mol]": [[390, 32], [427, 103], [572, 27], [3050, 26], [3133, 16]], "atoms_Å": "Ga 0.000 0.000 0.000; C 0.432 -2.255 1.798; C -0.505 -1.088 1.529; H 0.482 -2.938 0.949; H 1.451 -1.919 1.998; H 0.098 -2.829 2.666; H -0.561 -0.404 2.381; H -1.529 -1.422 1.343; Cl 1.716 -0.428 -1.195; Cl -1.087 1.721 -0.636"}}, {"species": "GaHCl2", "name": "dichlorohydridogallium", "formula": "HCl2Ga", "spin": "singlet", "starts_relaxed": {"by the learned potential": 16, "by DFT, until clearly higher": 3}, "in_PBE0-D3(BJ)": {"bonds_to_the_centre": [{"ligand": "H", "count": 1, "distances_Å": {"Ga–H": 1.528}, "bond_order": 0.89, "relaxed_force_constant_N_per_m": 253, "ligand's_intrinsic_charge_e": -0.14}, {"ligand": "Cl", "count": 2, "distances_Å": {"Ga–Cl": 2.119}, "bond_order": 1.0, "relaxed_force_constant_N_per_m": 253, "ligand's_intrinsic_charge_e": -0.31}], "angles_degrees": {"Cl–Ga–Cl": [115], "Cl–Ga–H": [122]}, "centre's_charge_e": {"intrinsic": 0.76, "Bader": 1.45}, "dipole_moment_D": 1.77, "highest_filled_level_eV": -9.17, "orbital_gap_eV": 7.42, "zero_point_energy_kJ_per_mol": 24.7, "entropy_at_298_K_J_per_mol_K": 300, "strongest_harmonic_infrared_bands_[cm⁻¹,km/mol]": [[135, 7], [412, 23], [440, 158], [607, 68], [2084, 72]], "atoms_Å": "Ga 0.000 0.000 0.000; H 0.403 -0.931 -1.143; Cl -0.056 2.107 -0.217; Cl -0.547 -0.722 1.916"}}, {"species": "C2H4", "name": "ethylene", "formula": "C2H4", "smiles": "C=C", "spin": "singlet"}], "run_times": ["search over shapes, conformers and spins, with the learned potential OrbMol-v2, 3 runs (4 to 10 atoms): 14 to 36 s each on 4 vCPUs (AMD EPYC).", "PBE0-D3(BJ) relaxations and vibrations, in the DFT code, 3 runs (4 to 10 atoms): 10 to 192 s each on 4 vCPUs (AMD EPYC).", "single points in four functionals, with PBE0's charges and bond orders, in the DFT code, 4 runs (4 to 10 atoms): 17 to 112 s each on 4 vCPUs (AMD EPYC).", "CCSD(T) in a triple-zeta basis, and MP2 in a quadruple-zeta one, in the DFT code, 2 runs (10 atoms): 24 to 44 s each on 16 vCPUs (AMD EPYC).", "CCSD(T) in a triple-zeta basis, and MP2 in a quadruple-zeta one, in the DFT code (4 atoms): 11 s on 8 vCPUs (AMD EPYC).", "CCSD(T) in a triple-zeta basis, and MP2 in a quadruple-zeta one, in the DFT code (6 atoms): 5 s on 4 vCPUs (AMD EPYC).", "search for the saddle point, with the learned potential OrbMol-v2 (10 atoms): 62 s on 4 vCPUs (Intel Xeon).", "PBE0-D3(BJ) saddle search and vibrations, in the DFT code (10 atoms): 364 s on 4 vCPUs (AMD EPYC)."]}